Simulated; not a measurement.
{"material": "amorphous Sr₂Y₂O₅ on 4H-SiC", "family": "amorphous insulators on GaN and silicon carbide", "design": {"channel": "4H-SiC", "host": "Y", "guest": "Sr", "share": 0.5, "nitrogen": 0}, "what": "one cell of amorphous Sr₂Y₂O₅", "formula": "Sr22Y22O55", "method": "Quenched from the melt with the learned potential PET-MAD, which also gave the vibrations, and relaxed with its cell in r²SCAN (our DFT code). The gap with vibrations is from one snapshot, so its difference from the gap at rest is noisy. A gap is at Γ. It passes over one filled level for every 20 anions, and up to as many empty ones that are spread over fewer than ten atoms. The optical permittivity is from r²SCAN in VASP.", "check_against_measurements": {"summary": "Barriers for holes were compared with 18 photoemission values from three groups, mostly of simple oxides on GaN. A change of insulator within one group's values was 0.63 eV off, against 1.03 eV for predicting no change, but among the metal oxides alone it was hardly better than predicting no change. Barriers for electrons failed the same check (1.6 eV off, no better than no change), and oxynitrides, the interface's own dipole and the other properties are unchecked.", "properties": {"barrier for holes": {"bar": "missed, with an error in a change of 0.63 eV, where 0.5 was allowed and predicting no change gives 1.03", "least_change_taken_as_resolved": "0.65 eV"}}, "failed": {"barrier for electrons": "an error in a change of 1.63 eV, against a bar of 0.50 and 1.60 for predicting no change"}}, "known_limit": "Against 12 measured cases on GaN and SiC, ten of this method's conduction edges were within about 0.8 eV, as often high as low. MgO's was about 3 eV too low, and that of an oxide of Al and Ti 1.5 eV too high. So a change in the barrier for electrons between insulators was no better than predicting none.", "caveats": ["By our own rule, a cell is partly crystallised if its cations' strongest Bragg peak is over half a perfect crystal's. Glassy ones have 0.15 to 0.4 of it, and some lie between.", "The hybrid's gaps of these glasses can miss those of real films by about 2 eV either way. Silica's is 9.9 eV against a measured 8.9 (Afanas'ev and Stesmans, 2000), and MgO's barriers on GaN are 2.3 eV for holes and 0.1 for electrons, against a measured 1.2 and 2.8 (Supardan and colleagues, 2019)."], "quench_ps": 13.8, "partly_crystallised": false, "density_g_cm3": 4.647, "optical_permittivity_zz": 3.521, "gap_ev": {"r2scan": 3.51, "hse06": 4.428, "dielectric_dependent_pbe0": 5.449, "dielectric_dependent_pbe0_with_vibrations": 5.252}, "cations": {"Sr": {"anions_around": 5.5, "median_bond_angstrom": 2.516}, "Y": {"anions_around": 5.545, "median_bond_angstrom": 2.253}}, "largest_force_left_ev_angstrom": 0.025, "structure_from_learned_potential": {"lattice_angstrom": [[11.999, 0.0, 0.0], [0.0, 11.999, 0.0], [0.0, 0.0, 11.999]], "sites_fractional": [["O", 0.8089, 0.7136, 0.0849], ["Sr", 0.6259, 0.1308, 0.5339], ["Sr", 0.9479, 0.6787, 0.9482], ["O", 0.7739, 0.0407, 0.8507], ["O", 0.0338, 0.4216, 0.4879], ["Y", 0.4196, 0.4822, 0.1429], ["O", 0.3258, 0.9707, 0.2204], ["Sr", 0.928, 0.2691, 0.1271], ["Y", 0.3546, 0.9924, 0.9176], ["O", 0.5382, 0.6481, 0.5304], ["Sr", 0.1175, 0.2907, 0.3221], ["O", 0.6243, 0.2282, 0.7508], ["O", 0.5697, 0.7842, 0.0231], ["O", 0.5223, 0.39, 0.571], ["O", 0.1486, 0.6511, 0.9785], ["Sr", 0.2715, 0.2483, 0.0355], ["O", 0.4501, 0.8803, 0.8056], ["O", 0.0074, 0.4226, 0.2337], ["Sr", 0.9343, 0.0757, 0.4822], ["O", 0.8014, 0.9622, 0.3847], ["Y", 0.6364, 0.3438, 0.207], ["Sr", 0.6367, 0.7265, 0.6899], ["O", 0.9042, 0.2071, 0.3286], ["O", 0.8062, 0.6862, 0.7848], ["Y", 0.3981, 0.6836, 0.3969], ["O", 0.313, 0.1614, 0.8572], ["O", 0.043, 0.6574, 0.1931], ["O", 0.1151, 0.1763, 0.1458], ["Y", 0.75, 0.0865, 0.2516], ["Y", 0.8628, 0.353, 0.4419], ["Sr", 0.1347, 0.5603, 0.3575], ["Y", 0.6472, 0.8569, 0.3943], ["O", 0.7526, 0.435, 0.3174], ["O", 0.3783, 0.5626, 0.9898], ["O", 0.1602, 0.3949, 0.9639], ["O", 0.6181, 0.4853, 0.0883], ["O", 0.1737, 0.9843, 0.893], ["Sr", 0.8648, 0.5567, 0.2032], ["O", 0.2424, 0.7209, 0.3084], ["O", 0.0007, 0.2026, 0.8685], ["O", 0.9287, 0.4714, 0.0131], ["Y", 0.8437, 0.1759, 0.7557], ["Sr", 0.7216, 0.5225, 0.9183], ["O", 0.2934, 0.5125, 0.4991], ["Y", 0.1399, 0.1071, 0.7637], ["Sr", 0.4531, 0.13, 0.2488], ["Sr", 0.7481, 0.8779, 0.9778], ["O", 0.7752, 0.4889, 0.5493], ["Y", 0.2593, 0.107, 0.5126], ["Y", 0.175, 0.4127, 0.6115], ["O", 0.4799, 0.0489, 0.0387], ["Sr", 0.6302, 0.1535, 0.9464], ["O", 0.9723, 0.0657, 0.6796], ["O", 0.079, 0.9053, 0.161], ["Y", 0.9956, 0.3833, 0.8686], ["Y", 0.6769, 0.3887, 0.6751], ["O", 0.969, 0.858, 0.8909], ["O", 0.8031, 0.2344, 0.5732], ["O", 0.2341, 0.9763, 0.6505], ["O", 0.3342, 0.8284, 0.0239], ["Y", 0.4337, 0.7234, 0.9177], ["Sr", 0.4134, 0.3646, 0.4042], ["O", 0.6127, 0.2156, 0.343], ["Y", 0.4309, 0.5421, 0.6483], ["O", 0.8341, 0.9889, 0.1248], ["Sr", 0.1608, 0.8387, 0.5027], ["O", 0.7423, 0.698, 0.3482], ["Sr", 0.6323, 0.6659, 0.1687], ["Sr", 0.8892, 0.8833, 0.7221], ["Y", 0.6567, 0.5543, 0.4265], ["Sr", 0.1578, 0.807, 0.7998], ["Sr", 0.0015, 0.0168, 0.9984], ["Sr", 0.4197, 0.2499, 0.7153], ["O", 0.6065, 0.9045, 0.5674], ["O", 0.2482, 0.4559, 0.2155], ["O", 0.7301, 0.2241, 0.1139], ["Y", 0.1898, 0.7684, 0.1372], ["Sr", 0.9018, 0.8319, 0.2321], ["O", 0.3525, 0.8066, 0.5174], ["O", 0.0812, 0.4941, 0.7492], ["Y", 0.4264, 0.9209, 0.6286], ["O", 0.4525, 0.3083, 0.151], ["O", 0.4316, 0.0979, 0.57], ["O", 0.2922, 0.1995, 0.3594], ["O", 0.5992, 0.9805, 0.2618], ["Sr", 0.9295, 0.5905, 0.6467], ["Y", 0.1675, 0.0344, 0.246], ["O", 0.5049, 0.5216, 0.3083], ["O", 0.1966, 0.2324, 0.6231], ["O", 0.1192, 0.0228, 0.4205], ["Y", 0.2457, 0.5292, 0.864], ["O", 0.0324, 0.7634, 0.6345], ["O", 0.3175, 0.424, 0.7307], ["Y", 0.4738, 0.8923, 0.1492], ["Y", 0.1072, 0.5025, 0.1016], ["O", 0.51, 0.7728, 0.2894], ["O", 0.8241, 0.3753, 0.7974], ["O", 0.5864, 0.5375, 0.76], ["O", 0.3354, 0.6612, 0.769]]}, "structure_after_r2scan": {"lattice_angstrom": [[11.907, 0.353, 0.247], [0.353, 12.278, -0.368], [0.247, -0.368, 11.672]], "sites_fractional": [["O", 0.8037, 0.7023, 0.0714], ["Sr", 0.6276, 0.1599, 0.5199], ["Sr", 0.9524, 0.668, 0.9221], ["O", 0.7829, 0.0289, 0.8507], ["O", 0.0395, 0.4248, 0.496], ["Y", 0.4161, 0.4866, 0.1502], ["O", 0.3318, 0.9977, 0.2997], ["Sr", 0.9402, 0.2569, 0.1177], ["Y", 0.3387, 0.9872, 0.9243], ["O", 0.5297, 0.6286, 0.5428], ["Sr", 0.141, 0.3001, 0.3214], ["O", 0.6429, 0.2263, 0.7595], ["O", 0.5564, 0.7907, 0.0323], ["O", 0.5308, 0.3677, 0.5855], ["O", 0.1277, 0.6318, 0.0035], ["Sr", 0.289, 0.2504, 0.031], ["O", 0.4366, 0.8692, 0.8054], ["O", 0.9904, 0.4095, 0.2484], ["Sr", 0.9322, 0.0909, 0.4726], ["O", 0.7965, 0.9739, 0.3853], ["Y", 0.644, 0.3445, 0.1894], ["Sr", 0.6206, 0.7249, 0.6991], ["O", 0.8878, 0.2014, 0.3105], ["O", 0.8008, 0.7015, 0.7752], ["Y", 0.4017, 0.6839, 0.4141], ["O", 0.319, 0.1446, 0.8503], ["O", 0.0375, 0.6494, 0.2265], ["O", 0.1402, 0.1758, 0.1431], ["Y", 0.7514, 0.0862, 0.2402], ["Y", 0.8728, 0.3592, 0.4198], ["Sr", 0.1286, 0.586, 0.3975], ["Y", 0.6492, 0.8687, 0.3936], ["O", 0.7491, 0.4378, 0.3074], ["O", 0.3565, 0.5923, 0.0235], ["O", 0.1639, 0.3903, 0.9671], ["O", 0.6117, 0.4883, 0.0842], ["O", 0.1699, 0.9761, 0.8708], ["Sr", 0.8597, 0.5605, 0.2032], ["O", 0.2517, 0.7173, 0.3156], ["O", 0.993, 0.1993, 0.8741], ["O", 0.9285, 0.4655, 0.0172], ["Y", 0.841, 0.1727, 0.7612], ["Sr", 0.7257, 0.5267, 0.9217], ["O", 0.2993, 0.5134, 0.5173], ["Y", 0.1414, 0.1046, 0.7509], ["Sr", 0.4543, 0.1501, 0.2502], ["Sr", 0.7373, 0.8599, 0.9701], ["O", 0.7776, 0.4924, 0.5436], ["Y", 0.2762, 0.1115, 0.4893], ["Y", 0.1842, 0.4073, 0.615], ["O", 0.4439, 0.0542, 0.0593], ["Sr", 0.6204, 0.1391, 0.9447], ["O", 0.9699, 0.0587, 0.6719], ["O", 0.0808, 0.8869, 0.1765], ["Y", 0.0011, 0.3774, 0.8668], ["Y", 0.6913, 0.3856, 0.6738], ["O", 0.9914, 0.8321, 0.8507], ["O", 0.8077, 0.2479, 0.5664], ["O", 0.2329, 0.9884, 0.6216], ["O", 0.317, 0.8453, 0.0536], ["Y", 0.419, 0.7289, 0.9342], ["Sr", 0.4364, 0.3827, 0.4115], ["O", 0.6132, 0.2312, 0.3302], ["Y", 0.4333, 0.5313, 0.665], ["O", 0.8321, 0.9677, 0.1135], ["Sr", 0.166, 0.8635, 0.4621], ["O", 0.7404, 0.7028, 0.3454], ["Sr", 0.6211, 0.6698, 0.1691], ["Sr", 0.8894, 0.8762, 0.6963], ["Y", 0.6639, 0.5648, 0.4249], ["Sr", 0.1795, 0.8024, 0.7371], ["Sr", 0.9835, 0.9937, 0.9651], ["Sr", 0.4226, 0.2436, 0.7169], ["O", 0.6011, 0.8778, 0.5718], ["O", 0.2442, 0.4502, 0.2209], ["O", 0.7369, 0.2115, 0.0955], ["Y", 0.1867, 0.7393, 0.1437], ["Sr", 0.8995, 0.8248, 0.2311], ["O", 0.3329, 0.7943, 0.5502], ["O", 0.0801, 0.5031, 0.7604], ["Y", 0.4229, 0.9251, 0.6273], ["O", 0.4641, 0.3139, 0.136], ["O", 0.4445, 0.0909, 0.5647], ["O", 0.3156, 0.2447, 0.388], ["O", 0.5966, 0.9886, 0.2596], ["Sr", 0.9323, 0.5847, 0.6343], ["Y", 0.1716, 0.0258, 0.2244], ["O", 0.5047, 0.5375, 0.3079], ["O", 0.1999, 0.2314, 0.6299], ["O", 0.1195, 0.0672, 0.3982], ["Y", 0.238, 0.5302, 0.8797], ["O", 0.0433, 0.7444, 0.5693], ["O", 0.3201, 0.4178, 0.7435], ["Y", 0.4567, 0.9032, 0.1768], ["Y", 0.0972, 0.4912, 0.1205], ["O", 0.5059, 0.7861, 0.3092], ["O", 0.8326, 0.3799, 0.7954], ["O", 0.5888, 0.5372, 0.7698], ["O", 0.3285, 0.6539, 0.7877]]}, "run_times": ["r²SCAN and HSE06 on the channel's crystal in our DFT code (8 atoms): 8 s on 16 vCPUs (Intel Xeon).", "melt, quench and vibrations of the glass with PET-MAD, 6 runs (99 atoms): 1,031 to 2,502 s each on 4 vCPUs (AMD EPYC).", "r²SCAN relaxation of the glass in our DFT code, 6 runs (99 atoms): 324 to 626 s each on 16 vCPUs (AMD EPYC, Intel Xeon).", "levels of the glass in our DFT code, once with HSE06 and twice with dielectric-dependent PBE0, 6 runs (99 atoms): 222 to 485 s each on 16 vCPUs (AMD EPYC, Intel Xeon).", "melt and quench of the insulator on the channel with PET-MAD, 10 runs (270 atoms): 1,021 to 1,315 s each on 16 vCPUs (AMD EPYC).", "r²SCAN relaxation of the stack in our DFT code, 10 runs (366 atoms): 287 to 1,108 s each on 16 vCPUs (Intel Xeon)."]}